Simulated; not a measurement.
{"formula": "Ag8TiS6", "space_group": "Pna2_1", "property": "effective masses", "method": {"name": "r²SCAN without spin–orbit coupling or phonons, as the bare bands' conductivity masses, averaged over each edge's carriers at 300 K", "program": "The DFT code and BoltzTraP2 26.3.1", "known_error": "We have no test on bands as narrow as its holes', whose masses depend strongly on the functional, and whose real carriers often hop as small polarons, while in our tests the electrons' masses of 12 semiconductors were 8% off HSE06's."}, "notes": ["A carrier's mass is the harmonic mean over directions.", "The distance to the next band is the least at one k-point, among the states within 0.1 eV of the edge.", "Coordinates of k are in the reciprocal axes of the conventional cell.", "The remaining notes are on the crystal's structure and ground state.", "r²SCAN puts Cu's and Ag's filled d levels too high, so such a compound's gap is typically 0.6 to 1.1 eV too narrow, and can close."], "caution": "Some of these results are doubtful; see the notes after them.", "structure": {"cell": {"a": 15.195, "b": 7.483, "c": 10.641}, "sites": [["Ag", "4a", 0.0153, 0.0061, 0], ["Ag", "4a", 0.0464, 0.2232, 0.2279], ["Ag", "4a", 0.0847, 0.6079, 0.5602], ["Ag", "4a", 0.0895, 0.5673, 0.9076], ["Ag", "4a", 0.1268, 0.2295, 0.7587], ["Ag", "4a", 0.2281, 1.0107, 0.9452], ["Ag", "4a", 0.2282, 0.8816, 0.5591], ["Ag", "4a", 0.2377, 0.5537, 0.7284], ["Ti", "4a", 0.1251, 0.7412, 0.2327], ["S", "4a", 0.0024, 0.7176, 0.1099], ["S", "4a", 0.1272, -0.0155, 0.3631], ["S", "4a", 0.1241, 0.8027, 0.7478], ["S", "4a", 0.1192, 0.2623, -0.0038], ["S", "4a", 0.121, 0.4856, 0.347], ["S", "4a", 0.2448, 0.7399, 0.1023]], "relaxed_in": "r²SCAN", "starting_structure": "a measured one from the Crystallography Open Database"}, "values": {"electron_mass_mₑ": 0.29, "electron_masses_by_direction_mₑ": {"along c": 0.27, "along b": 0.28, "along a": 0.32}, "electron_density_of_states_mass_mₑ": 0.28, "effective_density_of_conduction_states_at_300_K_per_cm3": 3.7e+18, "conduction_bottom_at": "Γ", "distance_to_the_next_conduction_band_eV": 0.53, "hole_mass_mₑ": 3.5, "hole_masses_by_direction_mₑ": {"along b": 2.9, "along c": 3.1, "along a": 5.4}, "hole_density_of_states_mass_mₑ": 5.4, "effective_density_of_valence_states_at_300_K_per_cm3": 3.1e+20, "valence_top_at": "Γ", "distance_to_the_next_valence_band_eV": 0.0}, "ground_state": {"method": "r²SCAN", "program": "dft", "energy_above_hull_meV_per_atom": 4, "magnetic_order": "none"}, "notes_on_the_results": {"notes": ["With spin–orbit coupling the valence top is at a point near k = (0.33, 0, 0), so the holes' masses may differ from these.", "The remaining notes are on the crystal's structure and ground state.", "The crystal's relaxation moved far from the starting structure."]}, "run_times": {"this_property": ["r²SCAN single point with band energies, 10 runs (60 atoms, 24 k-points): from 37 s (bands at 1 k-point) to 13 min (bands at 122 k-points) on 16 vCPUs, summing to 64 min.", "BoltzTraP2, band interpolation and Boltzmann transport (60 atoms, 13 bands, 431 irreducible k-points): 6 s on 4 vCPUs (AMD EPYC).", "Together these used 17 vCPU-hours."]}}